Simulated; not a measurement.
{"formula": "NbV2W2", "space_group": "R-3m", "property": "electric field gradients and quadrupole couplings", "method": {"name": "r²SCAN", "program": "dft", "known_error": "In our tests on 74 crystals, 83 quadrupole couplings of various elements lay typically 10% from the measured ones, and within 25% four times in five, though small ones can be far off."}, "notes": ["The gradients are for atoms at rest. Vzz is the tensor's principal value of largest size. A coupling is the size of eQVzz/h, for the isotope's tabulated quadrupole moment Q (Stone, IAEA, INDC(NDS)-0833, 2021).", "Spin–orbit coupling is left out, which can move the gradients at and beside W. In our tests it moved some heavy elements' by next to nothing, and Bi's in Bi₂Se₃ by over half.", "We haven't compared a gradient at W with measurement, so the known error doesn't cover it."], "caution": "Some of these results are doubtful; see the notes after them.", "values": {"sites": {"Nb": {"Vzz_1e21_V_per_m2": 0.46, "asymmetry": 0.0, "Vzz_axis": "along c (towards a neighbouring V)", "isotope": "93Nb", "quadrupole_coupling_size_MHz": 3.57, "highest_NQR_line_MHz": 0.596}, "V": {"Vzz_1e21_V_per_m2": 0.83, "asymmetry": 0.0, "isotope": "51V", "quadrupole_coupling_size_MHz": 1.04, "highest_NQR_line_MHz": 0.222}, "W": {"Vzz_1e21_V_per_m2": -7.21, "asymmetry": 0.0}}}, "structure": {"cell": {"a": 4.391, "c": 13.71}, "sites": [["Nb", "3a", 0, 0, 0], ["V", "6c", 0, 0, 0.2022], ["W", "6c", 0, 0, 0.4036]], "relaxed_in": "r²SCAN", "starting_structure": "a calculated one from the Alexandria database"}, "ground_state": {"method": "r²SCAN", "program": "dft", "energy_above_hull_meV_per_atom": 74, "magnetic_order": "none"}, "notes_on_the_results": {"notes": ["At Nb, a coarser mesh of k-points changes the gradient by 9%.", "By Löwdin's projections, Nb's d orbitals hold 4.49 electrons, and dxy + dx²−y² − (dxz + dyz)/2 − dz² is +0.04, with z along the axis of Vzz. These counts move charge from anions to cations, so they compare only between sites with like neighbours, and to about 0.03 electron. A positive imbalance makes Vzz more positive, but uneven p orbitals, which aren't counted, often outweigh it.", "At V and W, a coarser mesh of k-points may change the gradient by up to a quarter, or by 0.04 × 10²¹ V/m² where it is small."]}, "run_times": {"this_property": ["r²SCAN single point with electric field gradients (5 atoms, 5,400 k-points): 11 s on 16 vCPUs (AMD EPYC).", "r²SCAN single point with electric field gradients (5 atoms, 2,700 k-points): 24 s on 4 vCPUs (AMD EPYC).", "r²SCAN single point (5 atoms, 11×11×11 k-mesh): 20 s on 4 vCPUs (AMD EPYC).", "Together these used 5.9 vCPU-minutes."]}}